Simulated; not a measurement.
{"formula": "Ti6Ge5", "space_group": "Ibam", "property": "pair of antisites", "of": {"defect": "Ge and Ti on each other's sites", "charge": 0}, "method": {"name": "r²SCAN supercell, relaxed in a fixed cell", "program": "dft", "known_error": "It wasn't checked against measurement; in seven tests a larger cell changed it by up to 0.34 eV, and may change it by more where the two atoms aren't neighbours or leave their sites."}, "notes": ["Those differ slightly, which adds to the error of any difference between the runs, and can by itself fail a check.", "Two nearby atoms of unlike elements, from among Ge and Ti, were exchanged in a supercell of 66 atoms that repeats every 9.5 Å, and all atoms were relaxed in the fixed cell.", "An element's sites are numbered in the order in which the structure lists them."], "structure": {"cell": {"a": 7.933, "b": 16.88, "c": 5.21}, "sites": [["Ti", "8g", 0, 0.3086, 0.25], ["Ti", "8j", 0.1132, 0.142, 0], ["Ti", "8j", 0.242, 0.4372, 0], ["Ge", "4a", 0, 0, 0.25], ["Ge", "8j", 0.0974, 0.5678, 0], ["Ge", "8j", 0.2005, 0.7892, 0]], "relaxed_in": "r²SCAN", "starting_structure": "a measured one from the Crystallography Open Database"}, "values": {"energy_to_exchange_two_nearby_atoms_eV": 3.64}, "ground_state": {"method": "r²SCAN", "program": "dft", "energy_above_hull_meV_per_atom": 15, "magnetic_order": "none"}, "notes_on_the_results": {"notes": ["The cheapest pair is Ge1–Ti3 (2.65 Å), whose exchange takes 3.64 eV.", "The mean distance to the atoms that were nearest to each site goes from 2.73 to 2.86 Å with Ti on Ge1's site (7 Ti and 3 Ge, which end at 2.51 to 3.11 Å) and from 2.60 to 2.67 Å with Ge on Ti3's site (1 Ti and 4 Ge, which end at 2.42 to 2.92 Å). The distances that shorten by 0.4 Å or more, to under 3.6 Å, are 1 Ge–Ti from 3.18 to 2.69 Å, 1 Ge–Ti from 3.63 to 2.81 Å and 1 Ge–Ti from 3.63 to 3.02 Å. One Ti atom moves by 0.7 Å.", "The exchanged atoms' moments: Ti +0.4 μB, against +0.0 on its own site. Each is counted in a sphere whose size follows the atom's shortest bond, so part of a change can come from that. It has a moment of 0.99 μB.", "A learned potential (PET-OMat) gave DFT its first guesses, and found no other low minimum by pushing the atoms around this pair, leaving aside any in which it goes back. Also relaxed: Ge3–Ti1 (2.64 Å), 0.06 eV higher; Ge2–Ti3 (2.49 Å), 0.13 eV higher; Ge2–Ti1 (2.58 Å), 0.16 eV higher; Ge1–Ti2 (2.87 Å), 0.18 eV higher; Ge2–Ti2 (2.61 Å), 0.35 eV higher; Ge3–Ti1 (2.73 Å), 0.39 eV higher; Ge3–Ti2 (2.75 Å), 0.43 eV higher; Ge1–Ti1 (5.74 Å), 0.51 eV higher; Ge1–Ti1 (5.12 Å), 0.56 eV higher; another Ge1–Ti1 (5.12 Å), 0.56 eV higher; Ge3–Ti2 (2.89 Å), 0.60 eV higher; Ge1–Ti1 (5.21 Å), 0.61 eV higher; and 4 more. Part of that comparison is only on the relaxation's coarser k-points."]}, "run_times": {"this_property": ["The learned potential PET-OMat, relaxations of a supercell with an antisite pair (66 atoms, 17 defect positions): 52 s on 16 vCPUs (Intel Xeon).", "r²SCAN relaxation in a fixed cell, 23 runs (66 atoms, 18 k-points): from 76 s (4 steps) to 8.7 min (spin-polarised, 5 steps) on 16 vCPUs, summing to 76 min.", "r²SCAN single point, 25 runs: from 39 s (22 atoms, 432 k-points) to 8.2 min (66 atoms, 144 k-points) on 16 vCPUs, summing to 1.8 h.", "r²SCAN single point (22 atoms, 54 k-points): 18 s on 4 vCPUs (AMD EPYC).", "r²SCAN single point (66 atoms, 144 k-points, spin-polarised): 11 min on 32 vCPUs (AMD EPYC).", "r²SCAN single point, 6 runs (66 atoms, 18 k-points, spin-polarised): 12 to 26 min each on 16 vCPUs (AMD EPYC), summing to 2.0 h.", "Together these used 87 vCPU-hours.", "Its runs, timed or not, include those on the perfect crystal."]}}